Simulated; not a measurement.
{"formula": "MgRu6P4", "space_group": "P-6m2", "property": "plasma frequency and Fermi velocity", "method": {"name": "r²SCAN", "program": "The DFT code and BoltzTraP2 26.3.1", "known_error": "In our tests on 28 metals, its plasma frequencies missed the measured ones by 13% in the median and were mostly too high, most of all in the magnets Fe and FeSn, at 1.7 and 2.6 times the measured."}, "notes": ["BoltzTraP2 interpolated the bands from 140 irreducible k-points. The sums over the Fermi surface are at 300 K, without spin–orbit coupling. The plasma frequency is Drude's, unscreened. All electrons are taken to have one mean free path λ, which isn't calculated. Correlations that make electrons heavier are left out."], "values": {"plasma_frequency_eV": 3.32, "rms_fermi_velocity_1e5_m_per_s": 3.86, "resistivity_times_mean_free_path_1e-16_ohm_m2": 17.8, "lowest_plasma_frequency_eV": 2.75, "highest_plasma_frequency_eV": 4.23, "resistivity_times_mean_free_path_along_best_axis_1e-16_ohm_m2": 10.7, "resistivity_times_mean_free_path_along_worst_axis_1e-16_ohm_m2": 26.7}, "structure": {"cell": {"a": 6.981, "c": 3.536}, "sites": [["Mg", "1a", 0, 0, 0], ["Ru", "3j", 0.5379, 0.4621, 0], ["Ru", "3k", 0.1955, 0.8045, 0.5], ["P", "1c", "1/3", "2/3", 0], ["P", "3k", 0.8147, 0.1853, 0.5]], "relaxed_in": "r²SCAN", "starting_structure": "a calculated one, made by putting other elements into a structure from the Materials Project or the Crystallography Open Database and relaxing it with the learned potential PET-OMat"}, "ground_state": {"method": "r²SCAN", "program": "dft", "energy_above_hull_meV_per_atom": 0, "magnetic_order": "none"}, "notes_on_the_results": {"notes": ["The plasma frequency is 2.75 eV in the ab plane and 4.23 along c, with a root mean square of 3.32. On their own k-mesh, these sums have 0.38 states per eV and atom at the Fermi level.", "The resistivity times λ is 26.7 × 10⁻¹⁶ Ω m² in the ab plane and 10.7 along c, with a harmonic mean of 17.8."]}, "run_times": {"this_property": ["r²SCAN single point with band energies (11 atoms, 396 k-points, bands at 56 k-points): 23 s on 4 vCPUs (AMD EPYC).", "r²SCAN single point with band energies, 2 runs (11 atoms, 396 k-points): 13 s (bands at 140 k-points) and 21 s (bands at 320 k-points) on 16 vCPUs (AMD EPYC).", "BoltzTraP2, band interpolation and Boltzmann transport, 2 runs (11 atoms, 5 bands): 3 s (56 irreducible k-points) and 4 s (140 irreducible k-points) on 4 vCPUs (Intel Xeon).", "Together these used 11 vCPU-minutes."]}}